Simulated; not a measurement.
{"film": "amorphous Ga–Zn oxide (Ga:Zn = 1:1)", "defect": "one added H", "method": "Plane-wave PAW DFT in VASP 6.6.1, with the potentials In_d, Ga_d_GW, Zn, O and H, at 450 eV, in a periodic amorphous cell of about 72 metal atoms, made self-consistent at the one k-point (¼, ¼, ¼). Each run begins with a rough one in PBEsol, which in a charged cell gives a BRMIX warning, as it starts from neutral atoms. Every run is a single point at a structure that r²SCAN relaxed in our DFT code, in a cell that a learned potential had quenched. A defect's structure is a minimum from a search about one site. It needn't be the lowest there, nor its charge the stable one. The cell has one defect for about 100 O, and a uniform background cancels any charge. Its O are matched to the perfect film's by the least movement, which also names any vacant site, and a distance from the defect is from the nearest of that site and its H. r²SCAN and LAK are meta-GGAs, and HSE06 is a screened hybrid. A shift is a core electron's binding energy, as XPS sees it, less its element's mean in the perfect cell. An initial-state shift has no hole, and is that of the depth of r²SCAN's 1s level, for the metals too. A shift with the hole comes from the cost in total energy of taking an electron from one atom's O 1s, In 3d, Ga 2p or Zn 2p shell and out of the cell, while the valence electrons relax, without spin, and the atoms and the other core electrons are held. That cost less the 1s level's depth is set against its mean over eight O, or two atoms of that metal, drawn at random from the perfect cell, and the difference is added to the initial-state shift. A defect's cell is aligned with the perfect one on the levels of the half of the atoms that lie furthest from the defect. The atoms described are any hydroxyl's O, the nearest metal to any H on metal and, where electrons are trapped, the nearby metal or pair of metals whose spheres gain most s electrons in r²SCAN. Beside an H, those must also match the metals that hold the electrons in our DFT code. If that leaves no O or no metal, the most changed one is added, which is that within 4 Å whose 1s level the defect moves most, up or down. In, Ga and Zn count as bonded to O within 2.65, 2.35 and 2.5 Å, and to H within 2.45, 2.2 and 2.25, and H to O within 1.3.", "film's_making": "The film is modelled by 8 cubic, periodic and stoichiometric cells of 162 atoms, with no surface and no hydrogen of their own. A learned potential cooled each from a melt, at 10 K/ps from 1,900 to 700 K, at no pressure. r²SCAN relaxed the cells to zero pressure, though a cube keeps a shear stress of about 1 GPa, and aged them: it put a vacancy (neutral, and +2) or a proton at each O, or a hydride beside each metal atom, relaxed, undid that and relaxed again, and kept any form that was over 0.04 eV lower with no O–O or metal–metal bond. A wider search can still find lower ones. A sputtered or ALD film isn't made so, and its structure may differ.", "known_errors": "An initial-state shift can have the wrong sign beside a defect: in our first 450 or so defects, r²SCAN's hole added 0.4 to 1.0 eV at a hydroxyl, and took 0.3 to 1.0 eV from a metal with trapped electrons, 0.2 ± 0.1 from a hydride's metal and 0.1 ± 0.2 from an O beside a vacancy. Beside a charged defect that was alone, with no free carriers, the shifts would be roughly 0.2 eV higher for each positive charge and lower for each negative one, which can be 100% of them, and that isn't added. The few drawn atoms leave the zero of the shifts with a hole unsure by about 0.04 eV, or 8% of a shift of 0.5 eV. In five defects' cells, a cutoff of 600 eV or four k-points moved r²SCAN's shifts by at most 0.01 eV, or 2% of their mean size. Between gases, such shifts were within about 5% of those of PySCF with all electrons, though each metal had only two or three gases. No larger cell was tried, and no second code has repeated a film.", "lab_check": "Against hydroxyls' measured O 1s shifts in eight crystalline hydroxides and oxyhydroxides, r²SCAN's were 14% (0.16 eV) off on average, mostly too small, which passes our bar of 25%. LAK's and HSE06's were 12% off. In amorphous InGaZnO₄, ZnGa₂O₄ and ZnAl₂O₄, seven separations of O 1s from a metal's line, less the same in that metal's own oxide, were 92% (0.23 eV) off in r²SCAN, which misses that bar, though the sources themselves scatter by 0.1 to 0.3 eV. The shifts of metal–metal bonds in GaSe and InSe had the right sign and were 33% too small, but are too few for a test. No shift at a vacancy or a hydride was checked.", "series": "XPS shifts: added H atoms in amorphous Ga–Zn oxide (Ga:Zn = 1:1)", "cell": {"name": "cell 3, site 128", "atoms_with_no_defect": "Ga36 Zn36 O90", "side_Å": 12.71, "film's_density_g/cm³": 5.17}, "charge": "−1", "hydrogen_is": "H on metal", "atoms_within_4_Å_of_the_defect_or_described_below,_by_their_numbers_in_this_cell,_xyz_in_Å": "H 162: 0.00 0.00 0.00; Zn 66: 0.25 1.07 -1.23; Zn 54: 1.00 -0.89 1.19; O 143: -1.00 -0.95 2.28; O 118: 1.94 0.78 1.67; O 103: 1.28 -2.46 0.01; Ga 30: -2.13 -1.61 0.98; Zn 37: 0.90 2.39 1.37; O 116: -2.68 -0.90 -0.63; Zn 63: -1.48 0.92 2.32; O 128: 1.58 2.47 -0.51; O 151: -1.30 2.27 -1.52; O 101: 0.76 0.40 -2.94; O 136: -1.00 2.53 1.48; O 124: 2.89 -0.11 -1.40; Ga 24: -0.15 -3.31 -0.72; Zn 52: 2.81 -2.01 -0.93; O 76: -1.44 -3.26 0.57; Ga 4: 3.25 1.53 -0.57; O 80: -0.81 -2.67 -2.35; O 147: -3.30 0.51 1.56; Ga 32: -1.54 3.36 -0.08; O 105: 1.42 -1.83 2.95; Ga 33: 2.35 -0.46 -3.17", "about_this_form": ["This form came from a search for H on metal, which usually isn't the lowest at this charge: in r²SCAN a hydroxyl beside a metal–metal bond is often lower."], "atoms": [{"line": "O 1s of atom 151", "is": "the most changed O within 4 Å", "neighbours_(and_how_many_O_each_metal_has)": "Ga at 1.82 Å (4 O), Zn at 1.93 Å (4 O), Zn at 1.97 Å (3 O)", "from_the_defect_Å": 3.02, "in_the_perfect_film": "Ga at 1.88 Å (4 O), Zn at 1.97 Å (3 O), Ga at 2.12 Å (5 O), Zn at 2.16 Å (4 O)", "moved_from_there_Å": 0.8, "initial-state_shift_in_r²SCAN_eV": -0.51, "of_which_the_change_from_the_perfect_film_eV": -0.97, "shift_with_the_hole_eV": {"r²SCAN": -0.61, "LAK": -0.61, "HSE06": -0.64}}, {"line": "Zn 2p of atom 66", "is": "the nearest metal to an H on metal", "neighbours": "O at 1.90, 1.97 and 2.05 Å; H at 1.65 Å; nearest metal Zn at 2.99 Å", "from_the_defect_Å": 1.65, "in_the_perfect_film": "O at 1.84, 1.90 and 1.97 Å; nearest metal Ga at 3.05 Å", "moved_from_there_Å": 1.21, "initial-state_shift_in_r²SCAN_eV": -0.22, "of_which_the_change_from_the_perfect_film_eV": -0.84, "shift_with_the_hole_eV": {"r²SCAN": -0.45, "LAK": -0.48, "HSE06": -0.5}}], "other_atoms_within_4_Å": {"columns": "the atom (and its neighbours), its distance from the defect in Å, its initial-state shift in r²SCAN, and the change in that from the perfect film, in eV", "rows": ["Zn 54 (4 O and 1 H, was 4 O) 1.79 0.03 -0.14", "O 143 (Ga2Zn2) 2.67 0.52 -0.22", "O 118 (GaZn2) 2.68 -0.32 -0.46", "O 103 (GaZn2) 2.78 -0.36 -0.28", "Ga 30 (4 O) 2.84 0.17 -0.05", "Zn 37 (4 O) 2.90 -0.05 -0.09", "O 116 (Ga2Zn) 2.90 -0.02 -0.14", "Zn 63 (4 O) 2.90 0.37 0.05", "O 128 (GaZn3) 2.97 -0.09 -0.38", "O 101 (GaZn2) 3.06 -0.81 -0.41", "O 136 (GaZn2) 3.09 -0.31 -0.10", "O 124 (Ga2Zn) 3.21 -0.86 -0.02", "Ga 24 (4 O) 3.39 -0.24 -0.07", "Zn 52 (4 O) 3.58 0.08 -0.03", "O 76 (Ga2Zn) 3.61 -0.57 -0.05", "Ga 4 (5 O) 3.64 -0.42 -0.15", "O 80 (Ga2Zn) 3.65 0.02 -0.01", "O 147 (Ga2Zn) 3.69 0.14 -0.07", "Ga 32 (4 O) 3.69 -0.58 -0.29", "O 105 (Ga2Zn) 3.75 -0.28 -0.15", "Ga 33 (4 O) 3.97 -0.27 -0.19"]}, "initial-state_shifts_in_r²SCAN_of_the_cell's_90_O": {"mean_change_from_the_perfect_film_of_the_13_within_4_Å_eV": -0.25, "greatest_eV": {"here": 1.1, "at_the_same_sites_in_the_perfect_film": 1.06}, "number_over_+0.8_eV": {"here": 4, "at_the_same_sites_in_the_perfect_film": 5}}, "rough_addition_to_the_shifts_beside_the_defect_if_it_were_alone,_with_no_background_or_free_carriers,_as_a_point_charge_in_the_film's_calculated_static_permittivity_eV": -0.24, "mean_seconds_for_one_hole_on_16_vCPUs,_with_the_last_two_starting_from_r²SCAN's_orbitals": {"the start in PBEsol": 242, "r²SCAN": 296, "LAK": 292, "HSE06": 2065}, "run_times": ["r²SCAN ground state, with core levels and field gradients, in VASP, 2 runs (162 to 163 atoms): 385 to 574 s each on 16 vCPUs (AMD EPYC, Intel Xeon).", "single points with a core hole in r²SCAN, then LAK, then HSE06, in VASP, 2 runs (163 atoms): 2,277 to 3,515 s each on 16 vCPUs (AMD EPYC, Intel Xeon).", "LAK ground state, with core levels and field gradients, in VASP (163 atoms): 594 s on 16 vCPUs (Intel Xeon).", "HSE06 ground state, with core levels and field gradients, in VASP (163 atoms): 3,246 s on 16 vCPUs (AMD EPYC)."]}